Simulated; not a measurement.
{"formula": "MgZr(SO4)3", "space_group": "R3c", "property": "Seebeck coefficient against doping and temperature", "of": {"carriers": "electrons"}, "method": {"name": "Boltzmann equation at a constant relaxation time, on HSE06's bands with spin–orbit coupling, as our own script fitted them to its levels and r²SCAN's", "program": "The DFT code and BoltzTraP2 26.3.1", "known_error": "In our only tests with gaps over 1 eV in r²SCAN, on three oxides and TiCoSb, whose gaps reach 2.2 eV, it fell short of all 14 measured coefficients, typically by a third."}, "notes": ["BoltzTraP2 interpolated the bands from 30 k-points that symmetry leaves distinct, and misses further points near the edges by about 2 meV.", "Each mass is that of one parabolic band with as many electrons and the same conductivity or Seebeck coefficient.", "The values without an axis are for grains of all orientations side by side.", "While one sign of carrier conducts, the coefficient depends on how the relaxation time changes with energy, and not on its length. The second set of values has scattering in proportion to the density of states, which in doped crystals missed measurements by more, nearly always falling short, and sometimes had the wrong sign.", "The highest power factor is sought among the dopings of 10¹⁷ to 10²¹ per cm³ that give the coefficient the carriers' own sign, and leave the Fermi level within 0.5 eV of the gap.", "Doping only moves the Fermi level in the static crystal's bands, which is crude at 10²¹ per cm³. Phonon drag and polarons are left out, and whether the crystal can be so doped or so heated isn't calculated.", "The remaining notes are on the crystal's structure and ground state.", "The gap in r²SCAN is typically 20 to 30% too narrow, by our tests."], "structure": {"cell": {"a": 8.748, "c": 22.494}, "sites": [["Mg", "6a", 0, 0, -0.001], ["Zr", "6a", 0, 0, 0.2116], ["S", "18b", 0.0112, 0.2922, 0.1026], ["O", "18b", 0.0264, 0.2077, 0.7625], ["O", "18b", 0.0325, 0.2071, 0.0507], ["O", "18b", 0.1548, 0.4639, 0.8232], ["O", "18b", 0.1613, 0.4651, 0.1124]], "relaxed_in": "r²SCAN", "starting_structure": "a calculated one from the Materials Project"}, "values": {"net_doping_per_cm3": [1e+18, 1e+19, 1e+20, 1e+21], "seebeck_coefficient_microvolt_per_K": {"300 K": [-716, -518, -319, -115], "600 K": [-756, -557, -358, -155], "900 K": [-783, -584, -385, -184]}, "seebeck_coefficient_with_scattering_by_density_of_states_microvolt_per_K": {"300 K": [-694, -496, -298, -101], "600 K": [-745, -546, -348, -146], "900 K": [-775, -577, -378, -177]}, "seebeck_coefficient_by_axis_microvolt_per_K": {"a": {"300 K": [-713, -515, -316, -112], "600 K": [-753, -554, -356, -152], "900 K": [-780, -582, -383, -182]}, "c": {"300 K": [-721, -523, -324, -120], "600 K": [-760, -562, -363, -160], "900 K": [-786, -588, -389, -188]}}, "conductivity_over_relaxation_time_1e18_per_ohm_m_s": {"300 K": [0.0058, 0.058, 0.57, 4.7], "600 K": [0.0033, 0.033, 0.33, 2.8], "900 K": [0.0022, 0.022, 0.21, 1.9]}, "conductivity_over_relaxation_time_by_axis_1e18_per_ohm_m_s": {"a": {"300 K": [0.0056, 0.056, 0.55, 4.4], "600 K": [0.0031, 0.031, 0.31, 2.6], "900 K": [0.002, 0.02, 0.2, 1.7]}, "c": {"300 K": [0.0063, 0.063, 0.62, 5.3], "600 K": [0.0038, 0.038, 0.37, 3.2], "900 K": [0.0025, 0.025, 0.25, 2.2]}}, "fermi_level_above_the_conduction_band_bottom_eV": {"300 K": [-0.17, -0.11, -0.05, 0.02], "600 K": [-0.39, -0.27, -0.15, -0.02], "900 K": [-0.62, -0.44, -0.26, -0.07]}, "conductivity_mass_in_electron_masses": {"300 K": [4.8, 4.8, 4.9, 6.0], "600 K": [8.5, 8.5, 8.6, 10], "900 K": [13, 13, 13, 15]}, "seebeck_mass_in_electron_masses": {"300 K": [5.6, 5.6, 5.5, 4.3], "600 K": [3.8, 3.8, 3.8, 3.2], "900 K": [3.1, 3.1, 3.1, 2.8]}, "highest_power_factor_over_relaxation_time_1e10_W_per_m_K2_s": {"300 K": 8.4, "600 K": 7.3, "900 K": 6.4}, "doping_at_that_power_factor_per_cm3": {"300 K": 4e+20, "600 K": 6e+20, "900 K": 8e+20}, "seebeck_coefficient_at_that_power_factor_microvolt_per_K": {"300 K": -194, "600 K": -200, "900 K": -201}, "gap_of_these_bands_eV": 5.96}, "ground_state": {"method": "r²SCAN", "program": "dft", "energy_above_hull_meV_per_atom": 0, "magnetic_order": "none"}, "notes_on_the_results": {"notes": ["The bands are r²SCAN's, corrected by a fit to HSE06's own levels at 18 k-points. Near the edges the fit misses a point that is left out of it by about 1 meV, on average.", "The bands have a gap of 5.96 eV, against a gap of 4.76 eV in r²SCAN with spin–orbit coupling.", "Within 0.3 eV of their bottom, the conduction bands have minima at the zone-boundary point k = (0, 0.5, 1) (one valley, in one spin–orbit branch), at the zone-boundary point k = (0, 0.5, 1) (3 valleys, in one spin–orbit branch), at Γ (one valley, in one spin–orbit branch), at Γ (one valley, 0.04 eV higher) and further off at other points. Here k is in the reciprocal axes of the conventional cell. Valleys with a barrier of under 15 meV between them count as one. Where the coupling parts the spins, a valley that is named for a point may lie beside it."]}, "run_times": {"this_property": ["r²SCAN+SOC single point with band energies, 4 runs (34 atoms, 25 k-points): from 24 s (bands at 4 k-points) to 73 s (bands at 28 k-points) on 16 vCPUs (Intel Xeon), summing to 3.2 min.", "Gaussian-process model of a hybrid's correction to the bands, 3 runs: 1 s each on 4 vCPUs (AMD EPYC), summing to 3 s.", "HSE06+SOC single point with band energies, 2 runs (34 atoms, 2×2×2 k-mesh, bands at 7 k-points, light settings): 5.1 to 7.6 min each on 32 vCPUs (Intel Xeon).", "BoltzTraP2, band interpolation and Boltzmann transport (34 atoms, 46 bands, 30 irreducible k-points): 8 s on 4 vCPUs (AMD EPYC).", "BoltzTraP2, band interpolation and search for valleys (34 atoms, 46 bands, 30 irreducible k-points): 3 s on 4 vCPUs (AMD EPYC).", "Together these used 7.6 vCPU-hours."]}}